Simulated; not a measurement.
{"title": "Ligand exchange on a hydrogen-ended face, on Si(100)-(2×1), with one H on each dimer atom: B(OMe)₃ binds at Si–H and loses OMe as MeOH", "sort": "ligand exchange on a hydrogen-ended face", "process": "Steps of this sort occur in a precursor's half-cycle of atomic layer deposition. These molecules and this surface are one of many combinations that were calculated for comparison, and need not be a working process.", "equation": "Si–H* + B(OMe)₃ → Si–B(OMe)₂* + MeOH", "notation": "A star marks what is bound to the surface. OMe is methoxo.", "surface": "Si(100)-(2×1), with one H on each dimer atom", "molecules": ["B(OMe)₃, trimethoxyborane", "MeOH, methanol"], "series": [{"series": "on several surfaces: B(OMe)₃ binds at X–H and loses OMe as MeOH", "what_changes": "the surface", "here": "Si(100)-(2×1), with one H on each dimer atom"}, {"series": "on Si(100)-(2×1), with one H on each dimer atom: M(OMe)₃ binds at Si–H and loses OMe as MeOH", "what_changes": "the central atom M", "here": "B"}, {"series": "on Si(100)-(2×1), with one H on each dimer atom: BL₃ binds at Si–H and loses L as HL", "what_changes": "the ligand L", "here": "OMe"}], "method": {"slab": "The slab was cut from the bulk crystal, with 7 atomic layers and an H-capped back. The lowest 2 layers and their H are held. The cell has r²SCAN+rVV10's own lattice constants. This is the flat monohydride, whereas a wafer that was last cleaned in HF is rougher and richer in H. For this record DFT relaxed all but the 32 held atoms of the slab's 80 (Si₅₆H₂₄), in a periodic cell of 10.87 by 10.87 Å at 90° (1.18 nm²) that is 27.5 Å high. Any DFT that went into making the slab beforehand, as for its lattice constants, was done in our DFT code, another plane-wave PAW code.", "dft": "Plane-wave PAW DFT in VASP 6.6.1, with a cutoff of 500 eV, a 2×2 mesh of k-points shifted from Γ by 0.5 and 0.5 of a step, Gaussian smearing of 0.01 eV and a dipole correction. Each gas is one molecule in a box, at the same cutoff. The PAW datasets are VASP's B_GW, C_GW_new, H_GW, O_GW_new and Si, whose projectors are applied in real space on slabs. Structures were converged on r²SCAN+rVV10's own forces, to 0.03 eV/Å unless a doubt says otherwise, by our optimiser, in which a learned potential only chooses the next point. Each energy is then a single point from a fresh start, with its total moment held at a whole number. Where a closed shell on a slab had orbitals that polarise easily, or a narrow gap, a start with opposed moments was tried too, and a triplet if that won, if the gap was narrow or, in r²SCAN+rVV10, if one atom had filled and empty levels close together. A molecule with a small gap was tried at other total moments. Other methods began from r²SCAN+rVV10's moments, and on a slab kept an open shell's total. The lowest state is given, and that search can miss a lower one. The values in HSE06-D3(BJ), rev-vdW-DF2 and RPBE are such single points on r²SCAN+rVV10's structures, and not those methods' own minima or saddles. RPBE has no dispersion term, so can put a state that dispersion binds, as it does a large adsorbed molecule, far too high. Short launches in RPBE start each run, seed its spins, and print the charges of r²SCAN+rVV10's orbitals, which they then hold still. Their energies and forces, of which VASP can warn, aren't used.", "search": "Paths were searched with the potential PET-MAD (PET-MAD-S 1.6, learned from r²SCAN without spin), with D3(BJ) added. From 2 choices of reacting atoms it relaxed 224 poses with the bonds half made, tried to climb from 32 of them to saddles, and drove the bonds from 20 other starts, and found 51 paths, repeats included. A second learned potential made 172 further searches for saddles and relaxed 200 poses of the adsorbed gas. The path that is given began as the second potential's proposal. 7 of the lowest paths were then tried in DFT. The record gives one that runs downhill from the gas if there is one, and otherwise the lowest, preferring those without side reactions. Each saddle has a negative curvature in DFT, and was followed down on both sides. A lower path, or another reaction altogether, may exist. Any barrier between the gas and the path's start wasn't searched for in DFT.", "clusters": "A value “on a cluster” is the slab's in HSE06-D3(BJ), plus the named method's less HSE06-D3(BJ)'s on C3H19BO3Si4, which is cut from each structure around the reacting atoms, with H on its 8 cut bonds. A gas is its own cluster. Those runs are PySCF's, all-electron and scalar-relativistic (X2C), with density fitting and no counterpoise correction. The functionals are in x2c-TZVPPall with added diffuse functions, and the VV10 and rVV10 terms are evaluated on densities that were converged without them. CCSD(T) is on restricted Hartree–Fock orbitals in x2c-TZVPPall, with a frozen core, and without the empty natural orbitals that MP2 and HSE06 hardly fill. MP2 adds those orbitals and the step to x2c-QZVPPall with diffuse functions, without extrapolating. Whatever the cluster leaves out, such as most of a molecule's binding by dispersion, stays the hybrid's. As a test of the cut, the change from r²SCAN+rVV10 to HSE06-D3(BJ) in the barrier differs by 0.03 eV between cluster and slab, or 2% of that value. In six other cases, ωB97M-V's values on a cluster lay a mean 0.07 eV (6%) from its values on the whole slab in our DFT code, mostly binding more, and 0.19 eV (25%) for one adsorption.", "zero_point_terms": "They are harmonic, from the vibrations of 14 atoms at and around the reacting bonds, with all the others held. Each is for r²SCAN+rVV10's own states, and needn't suit a method whose value is between others. None is given for a value whose free molecule isn't wholly among those atoms. DFT's are from central differences of 0.03 Å, which soften the turning of an X–H, so that a free H₂'s or HF's reads up to about 200i cm⁻¹. "}, "known_errors": ["This sort of step hasn't been checked against measurements. Where 17 of our saddles' energies from the gas were set against experiments, mostly for small molecules on silicon and metals, r²SCAN+rVV10 was off by 0.38 eV on average (70% of their mean size), and too low in 16. On the same structures the error was 0.30 eV (55%) in rev-vdW-DF2, 0.28 eV (51%) in RPBE. These checks, and any counts of repeated searches, are from calculations in our DFT code, another code. On our DFT code's structures for 81 cases, VASP's barriers and energies differed from that code's by a mean 0.016 eV in r²SCAN+rVV10 (1.4% of their mean size), by 0.009 eV or less in HSE06-D3(BJ) and RPBE (under 1%), and by 0.031 eV in rev-vdW-DF2 (3%). In the 38 quickest of 64 cases that were repeated whole, r²SCAN+rVV10's values differed by a median 0.013 eV (1%). But three of those searches ended with another path or site, and had values up to fourfold, or 1.5 eV, apart.", "In 97 random steps of this kind, searched with one potential, a second search with twice the tries found a path more than 0.1 eV lower, or one with no barrier, in 16, where barriers averaged 0.9 eV. Three slower ones hadn't ended, and neither search can find a mechanism that wasn't among its routes.", "In our DFT code, a finer k-mesh moved barriers and reaction energies by under 0.01 eV on average (under 1%), and by 0.17 eV at most.", "Energies are electronic ones, extrapolated to no smearing, with no zero-point, thermal or entropy terms and no spin–orbit coupling. They hold for this slab and coverage, and the slab's size wasn't varied for this case."], "reacting_bonds": {"site_and_mechanism": "at a SiH bonded to three Si, with that group's own hydrogen", "bonds_to_form": ["H79–O88", "B81–Si55"], "bonds_to_break": ["Si55–H79"], "bonds_free_to_break_or_stay": ["B81–O88"]}, "outcome": "One saddle was found on the path.", "values": [{"quantity": "barrier", "definition": "The energy of the saddle less that of the path's start.", "eV": {"r²SCAN+rVV10": 1.97, "CCSD(T) on a cluster": 2.15, "HSE06-D3(BJ)": 1.91, "rev-vdW-DF2": 1.88, "RPBE": 2.15, "ωB97M-V on a cluster": 2.11}, "agreement": "The slab's 3 methods with dispersion span 0.09 eV, or 5% of r²SCAN+rVV10's value.", "zero_point_term_to_add_eV": {"r²SCAN+rVV10": 0.01}}, {"quantity": "saddle's energy from the gas", "definition": "The energy of the saddle less that of the reactants apart. It's negative where the saddle lies below the gas's level.", "eV": {"r²SCAN+rVV10": 1.59, "CCSD(T) on a cluster": 1.72, "HSE06-D3(BJ)": 1.47, "rev-vdW-DF2": 1.48, "RPBE": 2.43, "ωB97M-V on a cluster": 1.69}, "agreement": "The slab's 3 methods with dispersion agree on the sign, and span 0.12 eV, or 8% of r²SCAN+rVV10's value. RPBE, without dispersion, has the same sign as r²SCAN+rVV10."}, {"quantity": "reverse barrier", "definition": "The energy of the saddle less that of the path's end.", "eV": {"r²SCAN+rVV10": 0.84, "CCSD(T) on a cluster": 0.97, "HSE06-D3(BJ)": 0.81, "rev-vdW-DF2": 0.81, "RPBE": 0.85, "ωB97M-V on a cluster": 0.92}, "agreement": "The slab's 3 methods with dispersion span 0.03 eV, or 4% of r²SCAN+rVV10's value.", "zero_point_term_to_add_eV": {"r²SCAN+rVV10": -0.03}}, {"quantity": "largest rise", "definition": "Each method's own largest rise from one state to a later one, between the reactants and the products, among the states that it calculated. In r²SCAN+rVV10 it's from the path's start to the saddle.", "eV": {"r²SCAN+rVV10": 1.97, "CCSD(T) on a cluster": 2.15, "HSE06-D3(BJ)": 1.91, "rev-vdW-DF2": 1.88, "RPBE": 2.43, "ωB97M-V on a cluster": 2.11}, "agreement": "The slab's 3 methods with dispersion span 0.09 eV, or 5% of r²SCAN+rVV10's value.", "zero_point_term_to_add_eV": {"r²SCAN+rVV10": 0.01}}, {"quantity": "adsorption energy", "definition": "The energy of the path's start less that of the reactants apart. It's negative where the gas binds, before it reacts. Only places near the reacting sites were searched.", "eV": {"r²SCAN+rVV10": -0.38, "CCSD(T) on a cluster": -0.43, "HSE06-D3(BJ)": -0.44, "rev-vdW-DF2": -0.4, "RPBE": 0.28, "ωB97M-V on a cluster": -0.43}, "agreement": "The slab's 3 methods with dispersion agree on the sign, and span 0.06 eV, or 16% of r²SCAN+rVV10's value. RPBE, without dispersion, has the opposite sign to r²SCAN+rVV10."}, {"quantity": "reaction energy", "definition": "The energy of the products apart less that of the reactants apart. It's negative where the step releases energy. The surface after was relaxed from this path's end, and may not be in its lowest form.", "eV": {"r²SCAN+rVV10": 1.12, "CCSD(T) on a cluster": 1.11, "HSE06-D3(BJ)": 0.97, "rev-vdW-DF2": 1.01, "RPBE": 1.32, "ωB97M-V on a cluster": 1.12}, "agreement": "The slab's 3 methods with dispersion agree on the sign, and span 0.15 eV, or 13% of r²SCAN+rVV10's value. RPBE, without dispersion, has the same sign as r²SCAN+rVV10."}, {"quantity": "reaction energy before anything leaves", "definition": "The energy of the path's end less that of the reactants apart.", "eV": {"r²SCAN+rVV10": 0.75, "CCSD(T) on a cluster": 0.76, "HSE06-D3(BJ)": 0.66, "rev-vdW-DF2": 0.67, "RPBE": 1.58, "ωB97M-V on a cluster": 0.76}, "agreement": "The slab's 3 methods with dispersion agree on the sign, and span 0.09 eV, or 12% of r²SCAN+rVV10's value. RPBE, without dispersion, has the same sign as r²SCAN+rVV10."}, {"quantity": "desorption energy of what leaves", "definition": "The energy of the products apart less that of the path's end. It includes the surface's relaxation afterwards, and no barrier to it was searched for.", "eV": {"r²SCAN+rVV10": 0.37, "CCSD(T) on a cluster": 0.35, "HSE06-D3(BJ)": 0.31, "rev-vdW-DF2": 0.34, "RPBE": -0.26, "ωB97M-V on a cluster": 0.36}, "agreement": "The slab's 3 methods with dispersion agree on the sign, and span 0.06 eV, or 16% of r²SCAN+rVV10's value. RPBE, without dispersion, has the opposite sign to r²SCAN+rVV10.", "zero_point_term_to_add_eV": {"r²SCAN+rVV10": -0.03}}], "rate_constants": {"about": "log₁₀ of rates in s⁻¹ over one saddle at one site, by harmonic transition-state theory. Each takes its method's energies, and r²SCAN+rVV10's quantum vibrations of the atoms that the zero-point terms cover, with those under 50 cm⁻¹ raised to that. The spread is that of the methods with dispersion. It isn't the whole error, since tunnelling, other paths, anharmonic motion and the other atoms' entropy are left out. None is given where a barrier is too low for the theory, or from a molecule that the method binds by under 3kT. They haven't been checked against measurements, and aren't rates of growth or etching.", "tables": [{"of": "From the path's start over the saddle. The molecule can desorb instead, so this doesn't rank gases by how readily they react.", "rates": [{"celsius": 100, "log10_per_second": {"r²SCAN+rVV10": -14.3, "CCSD(T) on a cluster": -16.8, "HSE06-D3(BJ)": -13.6, "rev-vdW-DF2": -13.1, "RPBE": null, "ωB97M-V on a cluster": -16.3}, "spread_in_decades": 3.7}, {"celsius": 200, "log10_per_second": {"r²SCAN+rVV10": -8.6, "CCSD(T) on a cluster": -10.6, "HSE06-D3(BJ)": -8.1, "rev-vdW-DF2": -7.7, "RPBE": null, "ωB97M-V on a cluster": -10.2}, "spread_in_decades": 2.9}, {"celsius": 300, "log10_per_second": {"r²SCAN+rVV10": -5.0, "CCSD(T) on a cluster": -6.6, "HSE06-D3(BJ)": -4.5, "rev-vdW-DF2": -4.2, "RPBE": null, "ωB97M-V on a cluster": -6.3}, "spread_in_decades": 2.4}, {"celsius": 400, "log10_per_second": {"r²SCAN+rVV10": -2.4, "CCSD(T) on a cluster": -3.8, "HSE06-D3(BJ)": -2.0, "rev-vdW-DF2": -1.7, "RPBE": null, "ωB97M-V on a cluster": -3.5}, "spread_in_decades": 2.1}]}, {"of": "Backwards from the path's end over the saddle. The molecule can desorb instead, so this doesn't rank gases by how readily they react.", "rates": [{"celsius": 100, "log10_per_second": {"r²SCAN+rVV10": 0.6, "CCSD(T) on a cluster": -1.1, "HSE06-D3(BJ)": 0.9, "rev-vdW-DF2": 1.0, "RPBE": null, "ωB97M-V on a cluster": -0.6}, "spread_in_decades": 2.1}, {"celsius": 200, "log10_per_second": {"r²SCAN+rVV10": 2.8, "CCSD(T) on a cluster": 1.5, "HSE06-D3(BJ)": 3.1, "rev-vdW-DF2": 3.1, "RPBE": null, "ωB97M-V on a cluster": 1.9}, "spread_in_decades": 1.6}, {"celsius": 300, "log10_per_second": {"r²SCAN+rVV10": 4.3, "CCSD(T) on a cluster": 3.1, "HSE06-D3(BJ)": 4.5, "rev-vdW-DF2": 4.5, "RPBE": null, "ωB97M-V on a cluster": 3.5}, "spread_in_decades": 1.4}, {"celsius": 400, "log10_per_second": {"r²SCAN+rVV10": 5.3, "CCSD(T) on a cluster": 4.3, "HSE06-D3(BJ)": 5.5, "rev-vdW-DF2": 5.5, "RPBE": null, "ωB97M-V on a cluster": 4.6}, "spread_in_decades": 1.2}]}]}, "notes": ["A separate search over sites and conformers found no product of this equation alone that lies more than 0.05 eV below this path's.", "HSE06-D3(BJ)'s exact exchange is on VASP's coarser grid (PRECFOCK = Fast). "], "states": {"about": "All of these are r²SCAN+rVV10's, unless a key names another method. An atom's number is its place in the cell, and a bonded neighbour is any atom within about 1.3 times the sum of the covalent radii, which at a saddle can be a mere contact. Energies count from the surface before the step, with any arriving gas far away. An imaginary wavenumber is from DFT's curvature along a direction that the optimiser's model gave, so its size is roughly a lower limit. Stiff vibrations are the harmonic ones above 1300 cm⁻¹, of the atoms around the reacting bonds alone. A slab's gap and edges are those of the whole thin slab at its k-points, surface states and underside included, so they aren't the material's own. Those points omit Γ, so they can overstate even the slab's gap, and serve only to compare states. Where a molecule has no bound empty level, its LUMO is a state of its box. The dipole is the whole cell's, and is positive where its positive end is on top. Bader's charges are left out where their basins were doubtful, and on a slab with covalent bonds between like atoms, where their signs can mislead. Hirshfeld's are on another scale, and are usually several times smaller. ", "in_order": [{"state": "the surface before the step", "is": "a minimum", "lengths_Å": {"Si55–H79": 1.49}, "stiff_vibrations_per_cm": [2153, 2159], "bonded_neighbours_Å": {"Si55": "H79 1.49, Si47 2.35, Si42 2.36, Si54 2.41", "H79": "Si55 1.49"}, "hirshfeld_charges_e": {"Si55": 0.07, "H79": -0.07}, "gap_eV": {"r²SCAN+rVV10": 1.69, "HSE06-D3(BJ)": 2.12}, "band_edges_from_the_vacuum_eV": {"r²SCAN+rVV10": {"highest_filled": -5.25, "lowest_empty": -3.56}, "HSE06-D3(BJ)": {"highest_filled": -5.5, "lowest_empty": -3.38}}, "dipole_e_Å": 0.04}, {"state": "the arriving gas", "is": "a molecule of BC₃H₉O₃", "lengths_Å": {"B81–O88": 1.36}, "stiff_vibrations_per_cm": [1377, 1404, 1487, 1490, 1498, 3018, 3087, 3120], "bonded_neighbours_Å": {"B81": "O93 1.36, O83 1.36, O88 1.36", "O88": "B81 1.36, C87 1.42"}, "hirshfeld_charges_e": {"B81": 0.29, "O88": -0.2}, "homo_lumo_gap_eV": {"r²SCAN+rVV10": 6.75, "HSE06-D3(BJ)": 7.33}}, {"state": "the path's start", "is": "a minimum", "energy_eV": -0.38, "lengths_Å": {"H79–O88": 2.72, "B81–Si55": 3.83, "Si55–H79": 1.49, "B81–O88": 1.36}, "bonded_neighbours_Å": {"Si55": "H79 1.49, Si47 2.35, Si42 2.35, Si54 2.40", "H79": "Si55 1.49", "B81": "O88 1.36, O83 1.36, O93 1.37", "O88": "B81 1.36, C87 1.42"}, "hirshfeld_charges_e": {"Si55": 0.08, "H79": -0.07, "B81": 0.27, "O88": -0.19}, "gap_eV": {"r²SCAN+rVV10": 1.69, "HSE06-D3(BJ)": 2.12}, "dipole_e_Å": 0.04}, {"state": "the saddle", "is": "a saddle", "energy_eV": 1.59, "lengths_Å": {"H79–O88": 1.05, "B81–Si55": 2.72, "Si55–H79": 2.17, "B81–O88": 1.54}, "angles_deg": {"Si55–H79–O88": 140, "B81–O88–H79": 90, "H79–Si55–B81": 43, "O88–B81–Si55": 87}, "imaginary_wavenumber_per_cm": 391, "bonded_neighbours_Å": {"Si55": "Si42 2.37, Si47 2.38, Si54 2.42", "H79": "O88 1.05", "B81": "O93 1.35, O83 1.35, O88 1.54", "O88": "H79 1.05, C87 1.47, B81 1.54"}, "hirshfeld_charges_e": {"Si55": -0.07, "H79": 0.1, "B81": 0.25, "O88": -0.07}, "gap_eV": {"r²SCAN+rVV10": 1.69, "HSE06-D3(BJ)": 2.12}, "dipole_e_Å": 0.73}, {"state": "the path's end", "is": "a minimum", "energy_eV": 0.75, "lengths_Å": {"H79–O88": 0.97, "B81–Si55": 2.04, "Si55–H79": 3.54, "B81–O88": 2.75}, "bonded_neighbours_Å": {"Si55": "B81 2.04, Si42 2.36, Si47 2.36, Si54 2.41", "H79": "O88 0.97", "B81": "O93 1.36, O83 1.36, Si55 2.04", "O88": "H79 0.97, C87 1.43"}, "hirshfeld_charges_e": {"Si55": 0.04, "H79": 0.12, "B81": 0.16, "O88": -0.18}, "gap_eV": {"r²SCAN+rVV10": 1.69, "HSE06-D3(BJ)": 2.12}, "dipole_e_Å": 0.41}, {"state": "the surface after the step", "is": "a minimum", "lengths_Å": {"B81–Si55": 2.04}, "stiff_vibrations_per_cm": [1361, 2155], "bonded_neighbours_Å": {"Si55": "B81 2.04, Si42 2.36, Si47 2.37, Si54 2.41", "B81": "O93 1.35, O83 1.36, Si55 2.04"}, "hirshfeld_charges_e": {"Si55": 0.03, "B81": 0.16}, "gap_eV": {"r²SCAN+rVV10": 1.7, "HSE06-D3(BJ)": 2.13}, "band_edges_from_the_vacuum_eV": {"r²SCAN+rVV10": {"highest_filled": -4.87, "lowest_empty": -3.17}, "HSE06-D3(BJ)": {"highest_filled": -5.13, "lowest_empty": -3.01}}, "dipole_e_Å": 0.29}, {"state": "the leaving gas", "is": "a molecule of CH₄O", "lengths_Å": {"H79–O88": 0.96}, "stiff_vibrations_per_cm": [1366, 1466, 1488, 1498, 2982, 3036, 3113, 3799], "bonded_neighbours_Å": {"H79": "O88 0.96", "O88": "H79 0.96, C87 1.42"}, "hirshfeld_charges_e": {"H79": 0.16, "O88": -0.24}, "homo_lumo_gap_eV": {"r²SCAN+rVV10": 6.37, "HSE06-D3(BJ)": 7.04}}]}, "structures": {"about": "Positions in Å of the reacting groups and the atoms that hold them, with the vacuum along +z. The slab is periodic in its plane, so two bonded atoms may be printed a cell apart. The minima and saddles are r²SCAN+rVV10's.", "the path's start": "Si42 6.87 9.43 13.73; Si47 9.59 12.16 13.70; Si54 10.36 8.66 14.93; Si55 8.67 10.37 14.92; H79 8.31 10.77 16.31; B81 7.25 10.81 18.46; C82 8.52 8.84 18.96; O83 8.40 10.26 18.95; H84 7.77 8.38 19.61; H85 9.52 8.60 19.33; H86 8.40 8.43 17.95; C87 8.27 12.99 18.62; O88 7.14 12.17 18.33; H89 7.96 14.03 18.46; H90 9.10 12.75 17.96; H91 8.59 12.86 19.65; C92 5.06 10.57 17.49; O93 6.21 10.01 18.10; H94 5.29 10.92 16.47; H95 4.30 9.79 17.43; H96 4.68 11.42 18.06", "the saddle": "Si42 6.91 9.46 13.75; Si47 9.56 12.10 13.73; Si54 10.34 8.70 14.94; Si55 8.62 10.39 15.11; H79 8.55 11.77 16.78; B81 8.00 10.27 17.75; C82 8.62 8.07 18.42; O83 8.93 9.46 18.32; H84 7.73 7.92 19.03; H85 9.48 7.59 18.88; H86 8.45 7.65 17.43; C87 9.66 12.07 18.51; O88 8.41 11.75 17.82; H89 9.78 13.15 18.45; H90 10.49 11.56 18.02; H91 9.55 11.74 19.54; C92 5.70 10.88 17.23; O93 6.68 10.00 17.76; H94 5.94 11.14 16.19; H95 4.74 10.37 17.27; H96 5.65 11.80 17.82", "the path's end": "Si42 6.88 9.44 13.73; Si47 9.58 12.13 13.73; Si54 10.35 8.66 14.93; Si55 8.65 10.37 15.00; H79 9.01 13.63 16.34; B81 8.43 10.76 16.99; C82 9.75 10.96 19.03; O83 9.65 10.86 17.60; H84 8.95 11.57 19.45; H85 10.72 11.40 19.26; H86 9.69 9.96 19.47; C87 7.90 13.96 17.91; O88 8.09 13.46 16.59; H89 7.69 15.03 17.91; H90 8.77 13.77 18.54; H91 7.04 13.43 18.33; C92 6.00 10.88 17.22; O93 7.31 10.77 17.75; H94 6.00 10.92 16.12; H95 5.40 10.03 17.55; H96 5.54 11.80 17.59"}, "run_times": ["search for the step's paths with the learned potential PET-MAD and D3(BJ) (96 atoms): 2,457 s on 16 vCPUs (AMD EPYC).", "first guesses at the step's saddles with the learned potential PET-MAD and D3(BJ) (96 atoms): 322 s on 16 vCPUs (AMD EPYC).", "searches for saddles and their ends with a learned potential, and not DFT, 3 runs (96 atoms): 47 to 98 s each on one shared H100.", "relaxations with a learned potential, and not DFT, 2 runs (90 to 96 atoms): 21 to 41 s each on one shared H100.", "checks of the proposed structures with the learned potential PET-MAD and D3(BJ), 2 runs (96 atoms): 38 to 81 s each on 8 vCPUs (AMD EPYC, Intel Xeon).", "search for the lowest product with the learned potential PET-MAD and D3(BJ) (96 atoms): 445 s on 16 vCPUs (AMD EPYC).", "single points of a molecule or a capped cluster in HSE06-D3(BJ), ωB97M-V, r²SCAN+rVV10, in a triple-zeta basis, in PySCF, 4 runs (6 to 24 atoms): 17 to 191 s each on 8 vCPUs (AMD EPYC, Intel Xeon).", "CCSD(T) of a molecule or a capped cluster in a triple-zeta basis, with MP2 in a quadruple-zeta one, in PySCF, 3 runs (6 to 16 atoms): 10 to 244 s each on 8 vCPUs (AMD EPYC, Intel Xeon).", "single points of a molecule or a capped cluster in HSE06-D3(BJ), ωB97M-V, r²SCAN+rVV10, in a triple-zeta basis, in PySCF, 3 runs (30 atoms): 181 to 238 s each on 16 vCPUs (AMD EPYC, Intel Xeon).", "CCSD(T) of a molecule or a capped cluster in a triple-zeta basis, with MP2 in a quadruple-zeta one, in PySCF, in which at least one calculation stopped for want of memory, 3 runs (30 atoms): 85 to 115 s each on 16 vCPUs (Intel Xeon).", "CCSD(T) of a molecule or a capped cluster in a triple-zeta basis, with MP2 in a quadruple-zeta one, in PySCF, 3 runs (30 atoms): 1,684 to 1,989 s each on 32 vCPUs (AMD EPYC, Intel Xeon).", "CCSD(T) of a molecule or a capped cluster in a triple-zeta basis, with MP2 in a quadruple-zeta one, in PySCF (24 atoms): 785 s on 16 vCPUs (AMD EPYC)."]}